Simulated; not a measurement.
{"property": "capture of carriers at a defect's level", "host": "Hf₀.₅Zr₀.₅O₂ in hafnia's polar orthorhombic form, with Hf and Zr in alternate (001) planes", "formula": "HfZrO4", "space_group": "Pc", "defect": "Al on a site of Zr next to C on a site of O", "symbol": "Al_Zr–C_O", "level": "(+2/+1)", "lies_on": "site 1 of O's 4 kinds (1 Hf and 2 Zr at a mean 2.11 Å in the crystal)", "method": "Every value is calculated by DFT, and not measured, in our plane-wave PAW DFT code. Each is under its method's name: the screened hybrid HSE06; DD-r²SCAN, which is r²SCAN with a share of 1/ε∞ = 0.205 of unscreened exact exchange; the middle-range hybrid HISS; or plain r²SCAN, whose gap is too narrow. The cell has 144 sites, on r²SCAN's lattice, with one mean-value k-point and smooth cutoffs centred on 510 eV (HSE06 and HISS) and 540 eV (DD-r²SCAN and r²SCAN). Each charge's start came from a search of many sites, shapes and spins in r²SCAN and HSE06, on an earlier build. HSE06 relaxed those starts. To find two states that a downhill path joins, one charge's structure is then given the other charge and relaxed. Each method relaxed both states at those spins, and followed each along the line through the minima, with closed shells kept unpolarised. Lower electronic states were searched for at both minima's structures, and not at the other points. The points take a looser SCF tolerance than the default, which moved a test's energy by under 0.2 meV. Where the carrier leaves its orbital on the defect, the difference of the two curves is extended as a straight line. Levels have Kumagai and Oba's correction (Phys. Rev. B 89, 195205), and count from that method's own band edges. The ions beyond the cell are added, as a second vibration that a point charge displaces, to the relaxation energies, Huang–Rhys factors, light, barriers and cross-sections. Cross-sections follow Alkauskas, Yan and Van de Walle (Phys. Rev. B 90, 075202), on each method's anharmonic curves. All take HSE06's electron–phonon coupling with the bands within 26 meV of the edge, uncorrected for the cell's charge, and a point charge's Sommerfeld factor at HSE06's harmonic mean mass. That analysis is by our own code. There is no spin–orbit coupling, dispersion term, vibrational entropy or narrowing of the gap by vibrations.", "lab_check": {"result": "This kind missed most of the marks that were set before it was compared with measurements. Only its levels passed. The figures are HSE06's, mostly for Si, Ge and GaN, and no gate oxide or silicon nitride was checked.", "levels": "Passed in HSE06 and DD-r²SCAN, and missed in the other two. 55 of 57 were found, and missed by 0.13 eV on average (10% of the gap), and by up to 0.67. DD-r²SCAN's missed by 0.13, HISS's by 0.18 and r²SCAN's by 0.28. Differences within a host missed by 0.14 eV, which is 90% of their mean size, though those over 0.2 eV had the right sign in 93% of pairs. The only three in oxides (Ga₂O₃ and ZnO) were all about 0.4 eV too shallow (34 to 71% of their depth). HSE06's gaps of GaN and AlN are 8% too narrow, and the other hybrids' 5 to 16% too wide. Oxides' gaps may be further off.", "relaxation_energies": "Missed. 20 were too large by 0.17 eV on average (53% of the measured mean), as an offset and not a factor, and the other hybrids' were larger still. In GaN about 0.07 eV of that comes from how the measured ones are defined. Changes within a host were good to 28%, and those over 0.1 eV had the right sign in 96% of pairs. Ten phonon energies were 37% too low, largely as they leave out the ions beyond the cell.", "light": "Missed. All 16 energies were too low, by 0.45 eV on average (17%; DD-r²SCAN's missed by 12% and HISS's by 11%) and by up to 1.3 in ZnO, though changes over 0.2 eV within a host all had the right sign. Ten widths in GaN were within 11% on average, but their order was unreliable.", "cross_sections": "Missed badly. 30 of 44 got a value. The 16 that release under three times their relaxation energy were off by a median factor of 10, and by up to 10⁵. The other 14 were off by a median factor of about 6,000, and by up to 10¹⁰ or more, nearly all too low, as were all 7 at attractive centres.", "barriers": "Missed. The cross-sections' own had a value for only 11, which missed by 0.02 eV on average, or as much as their size. Of the 16 classical barriers on the curves, 8 were under 0.1 eV, and the rest were 0.12 to 2.3 eV. So a high barrier or a small cross-section here doesn't show that the real capture is slow."}, "known_error": "A random sample, of 69 levels of 25 defects, was repeated in HSE06 in a cell about twice as large, at one k-point. In gaps over 2 eV the levels moved by 0.3% of the gap on average, the relaxation energies by 1.5% of their mean and the barriers by 5% of theirs. In narrower gaps those were 1.3%, 7% and 27%, the last mostly in a few cases. Cross-sections typically moved under twofold, but at worst by over 10⁵ (in Ge). By the later, fuller set of those repeats, about one in nine distances between the minima, and one in seven Huang–Rhys factors, moved by 10% or more. Searching 26 crossings in all coordinates changed their barriers by about 20% of their mean, and lowered 5 by over 0.1 eV. In a small cell, VASP's HSE06 repeated 172 sums of the two relaxation energies to 0.3% of their mean in the wider gaps, and to 0.5% in the narrower. In one more it ended in another electronic state, and was 55% higher. A barrier that rests on an extended curve is rough. Searching 61 defects again, with three times the random moves, found a lower state at 7 of their 183 stable charges (4%).", "definitions": "Q is the mass-weighted distance along the straight line from the higher charge's minimum (x = 0) to the lower's (x = 1). A charge's relaxation energy is its energy at the other's structure above its own minimum. Its phonon energy is from the cell's curvature along Q about that minimum, and its Huang–Rhys factor counts the phonons in its relaxation. A barrier on the curves is the least classical energy at which the two states meet, with the carrier at its band's edge. Tunnelling or a crossing off the line can make a real activation energy far lower, and a repulsive centre's field adds to it. Marcus's is (released − λ)²/4λ, for the mean relaxation energy λ, where the two are within twofold. A capture is inverted if it releases more than the final charge's relaxation energy. Light's energies are vertical ones, between the level and that band's edge. They're given where they lie in the gap and both charges keep the carrier on the defect, and don't show that it glows. A width is at half height, for a Gaussian. It takes one vibration along the line for all those in the cell, and so is narrower than they would give wherever soft and stiff ones both take part. A cross-section is for direct capture by many phonons alone, into one final structure, and is the coefficient over √(3kT/m), with the density-of-states mass. It leaves out capture through excited or hydrogen-like states, other vibrations, Auger capture and light, so a real one can be far larger. The carrier is taken to be in its band, though many oxides trap holes by themselves. A host's atom between the sites, with an empty site beside it, has sometimes just swung aside by about 1 Å, with its bonds whole. A small v is a vacancy.", "notes_with_values_in_HSE06_unless_they_name_another_method": ["In this host HSE06 traps a hole with no defect, about 0.35 eV from its band's edge. So a defect binds one only by as much as its level is deeper than that.", "Some of these results are doubtful; see the notes after them."], "band_gap_eV": {"HSE06": 5.62, "DD-r²SCAN": 6.33, "HISS": 6.49, "r²SCAN": 4.47}, "level_above_valence_band_eV": {"HSE06": 3.72, "DD-r²SCAN": 4.15, "HISS": 4.43, "r²SCAN": 2.88}, "distance_between_the_minima_u½Å": {"HSE06": 2.56, "DD-r²SCAN": 2.51, "HISS": 2.72, "r²SCAN": 2.37}, "longest_move_of_an_atom_Å": {"HSE06": 0.26, "DD-r²SCAN": 0.26, "HISS": 0.28, "r²SCAN": 0.24}, "part_of_each_relaxation_energy_from_ions_beyond_the_cell_eV": 0.29, "states": [{"charge": 2, "net_spin_μB": 1, "structure_in_HSE06": "One Al lies 0.82 Å from a 7-fold site of Zr, with 4 O at 1.80 to 1.97 Å and 1 C at 1.93 Å. One C lies between the sites, with 2 O at 1.38 to 1.40 Å, 1 Al at 1.93 Å and 1 Zr at 2.87 Å. A 3-fold site of O is empty, 2.68 Å from the Al and 1.74 Å from the C. Those two atoms are 1.93 Å apart.", "relaxation_energy_eV": {"HSE06": 1.31, "DD-r²SCAN": 1.37, "HISS": 1.43, "r²SCAN": 1.24}, "phonon_energy_meV": {"HSE06": 37, "DD-r²SCAN": 39, "HISS": 37, "r²SCAN": 39}, "Huang_Rhys_factor": {"HSE06": 31.0, "DD-r²SCAN": 31.0, "HISS": 35.0, "r²SCAN": 28.0}}, {"charge": 1, "net_spin_μB": 0, "structure_in_HSE06": "One Al lies 0.71 Å from a 7-fold site of Zr, with 4 O at 1.82 to 1.96 Å and 1 C at 1.93 Å. One C lies between the sites, with 2 O at 1.50 to 1.53 Å, 1 Al at 1.93 Å and 1 Zr at 2.82 Å. A 3-fold site of O is empty, 2.59 Å from the Al and 1.49 Å from the C. Those two atoms are 1.93 Å apart.", "relaxation_energy_eV": {"HSE06": 1.15, "DD-r²SCAN": 1.2, "HISS": 1.26, "r²SCAN": 1.06}, "phonon_energy_meV": {"HSE06": 34, "DD-r²SCAN": 35, "HISS": 33, "r²SCAN": 35}, "Huang_Rhys_factor": {"HSE06": 29.0, "DD-r²SCAN": 29.0, "HISS": 33.0, "r²SCAN": 26.0}}], "electron_capture": {"reaction": "Al_Zr–C_O(+2) + e⁻ → Al_Zr–C_O(+1)", "centre": "attractive", "energy_released_eV": {"HSE06": 1.9, "DD-r²SCAN": 2.18, "HISS": 2.06, "r²SCAN": 1.59}, "barrier_on_the_curves_eV": {"r²SCAN": 0.09}, "Marcus's_barrier_eV": {"HSE06": 0.09, "DD-r²SCAN": 0.16, "HISS": 0.09, "r²SCAN": 0.04}, "emitted_light_eV": {"HSE06": 0.75, "DD-r²SCAN": 0.98, "HISS": 0.8, "r²SCAN": 0.52}, "its_width_at_0_K_eV": {"HSE06": 0.52, "DD-r²SCAN": 0.53, "HISS": 0.53}, "absorbed_light_that_frees_the_carrier_eV": {"HSE06": 3.21, "DD-r²SCAN": 3.54, "HISS": 3.49, "r²SCAN": 2.83}, "doubts_on_the_cross_section": "An attractive centre often captures much faster through its hydrogen-like states.", "direct_multiphonon_cross_section_at_300_K_cm²": {"HSE06": 1.9e-16, "DD-r²SCAN": 1.7e-17, "HISS": 1.7e-16, "r²SCAN": 9.3e-16}, "its_range_among_the_hybrids_in_decades": 1.0, "in_HSE06": {"coupling_eV_per_u½Å": 0.0046, "coupling_taken_at": "Al_Zr–C_O(+1)", "Sommerfeld_factor_at_300_K": 18.0, "coefficient_at_300_K_cm³_per_s": 1.7e-09, "cross_section_cm²": {"150 K": 1.9e-16, "450 K": 2.5e-16}, "its_activation_energy_near_300_K_eV": 0.01}}, "hole_capture": {"reaction": "Al_Zr–C_O(+1) + h⁺ → Al_Zr–C_O(+2)", "centre": "repulsive", "energy_released_eV": {"HSE06": 3.72, "DD-r²SCAN": 4.15, "HISS": 4.43, "r²SCAN": 2.88}, "Marcus's_barrier_eV": {"HSE06": 1.26, "DD-r²SCAN": 1.61, "HISS": 1.77, "r²SCAN": 0.65}, "emitted_light_eV": {"HSE06": 2.41, "DD-r²SCAN": 2.79, "HISS": 3.0, "r²SCAN": 1.64}, "its_width_at_0_K_eV": {"HSE06": 0.58, "DD-r²SCAN": 0.6, "HISS": 0.6, "r²SCAN": 0.58}, "absorbed_light_that_frees_the_carrier_eV": {"HSE06": 4.87, "DD-r²SCAN": 5.35, "HISS": 5.7, "r²SCAN": 3.94}, "direct_multiphonon_cross_section_at_300_K_cm²": {"HSE06": "under 1e-24", "DD-r²SCAN": "under 1e-24", "HISS": "under 1e-24", "r²SCAN": 5.9e-22}, "in_HSE06": {"coupling_eV_per_u½Å": 0.02, "coupling_taken_at": "Al_Zr–C_O(+2)", "Sommerfeld_factor_at_300_K": 0.016}}, "agreement_between_methods": {"the_level_lies": {"in the gap's upper half": "HSE06, DD-r²SCAN, HISS and r²SCAN"}, "the_lower_barrier_on_the_curves_is": {"the electron's": "HSE06, DD-r²SCAN, HISS and r²SCAN"}, "the_electron's_capture_is": {"inverted": "HSE06, DD-r²SCAN, HISS and r²SCAN"}, "the_hole's_capture_is": {"inverted": "HSE06, DD-r²SCAN, HISS and r²SCAN"}, "range_of_λ_among_the_hybrids_as_percent_of_its_mean": 9}, "atoms_in_HSE06": {"orbital_that_takes_the_carrier": "By Löwdin's projections at x = 0.5 and one k-point, which can make like atoms differ, it has 51% on C1 (mostly p), 8% on O1 (mostly p), 7% on O2 (mostly p), 6% on Hf1 (mostly d) and 5% on Zr1 (mostly d), and 2% on the half of the atoms that is furthest from the defect.", "bonds_and_near_distances_that_change_most_Å_from_+2_to_+1": ["O2–C1 1.398 → 1.529", "O1–C1 1.380 → 1.499", "Hf3–O1 2.343 → 2.232", "Zr1–O11 2.998 → 3.089", "Hf2–O13 2.195 → 2.262", "O12–Zr2 2.135 → 2.199"], "columns": "atom | place at x = 0, in Å from the defect's middle | move to x = 1, in Å | moments at x = 0 and 1, in μB | Bader charges likewise", "nearest_atoms": ["Al1 | 0.00 1.44 0.16 | -0.03 -0.10 0.02 | 0.06 0.00 | 2.54 2.52", "C1 | -0.67 -0.37 0.35 | 0.16 -0.17 -0.11 | 0.49 0.00 | 0.38 -0.29", "O1 | -1.85 -0.47 -0.36 | 0.02 -0.02 -0.11 | 0.13 0.00 | -1.30 -1.25", "O2 | -0.88 -0.57 1.71 | 0.01 0.01 0.01 | 0.10 0.00 | -1.30 -1.25", "O3 | 1.20 1.72 1.48 | -0.01 -0.01 0.00 | 0.00 0.00 | -1.50 -1.49", "O4 | -1.22 2.05 -1.07 | 0.01 0.00 0.01 | 0.01 0.00 | -1.50 -1.49", "O5 | 1.40 1.69 -1.05 | 0.00 0.01 0.00 | 0.00 0.00 | -1.49 -1.48", "O7 | 1.39 -3.13 -1.04 | 0.01 -0.10 0.00 | 0.01 0.00 | -1.41 -1.41", "Hf1 | 0.09 -2.14 -2.45 | -0.01 0.03 0.08 | 0.03 0.00 | 2.75 2.74", "Zr1 | 2.58 -2.08 0.33 | -0.08 0.01 -0.02 | 0.03 0.00 | 2.71 2.70", "O8 | 3.19 -0.37 -0.52 | 0.00 0.01 0.02 | 0.00 0.00 | -1.37 -1.37", "O9 | 0.65 3.96 -0.47 | 0.02 0.04 -0.03 | 0.00 0.00 | -1.38 -1.38", "O10 | 1.83 -1.02 1.99 | 0.03 -0.01 0.04 | 0.01 0.00 | -1.37 -1.37", "Zr2 | -2.90 -2.18 0.27 | 0.07 0.04 -0.01 | 0.02 0.00 | 2.74 2.74", "Hf2 | 0.17 -2.11 2.76 | -0.03 0.03 -0.06 | 0.02 0.00 | 2.79 2.78", "Hf3 | -2.45 0.67 -2.32 | 0.02 -0.02 0.02 | 0.01 0.00 | 2.80 2.79", "O11 | 4.46 -0.43 1.98 | 0.02 0.02 0.02 | 0.00 0.00 | -1.38 -1.38", "O12 | -4.10 -3.44 1.50 | 0.01 0.01 0.00 | 0.00 0.00 | -1.38 -1.39", "O13 | 1.41 -3.41 4.02 | 0.00 -0.01 0.00 | 0.00 0.00 | -1.38 -1.38"]}, "curves_in_HSE06": {"columns": "x | Q in u½Å | the cell's energy in eV above its own minimum, of Al_Zr–C_O(+2) | of Al_Zr–C_O(+1). Brackets mark a point that the curve leaves out, as one charge's electrons are changing their state there or before it, and a dash one that wasn't obtained.", "points": ["-1.65 | -4.24 | (2.434) | –", "-1.17 | -2.99 | 1.370 | (3.303)", "-0.75 | -1.92 | 0.592 | 2.427", "-0.36 | -0.93 | 0.141 | 1.559", "0.00 | 0.00 | 0.000 | 0.865", "0.25 | 0.64 | 0.066 | 0.493", "0.50 | 1.28 | 0.263 | 0.221", "0.75 | 1.92 | 0.584 | 0.055", "1.00 | 2.56 | 1.023 | 0.000", "1.40 | 3.58 | 1.946 | 0.141", "1.82 | 4.67 | 3.198 | 0.599", "2.26 | 5.78 | 4.731 | 1.399", "2.72 | 6.96 | (6.451) | 2.600"]}, "host_crystal": {"primitive_cell_Å": ["0.0000 5.0511 0.0000", "-0.0077 0.0000 5.0781", "5.2654 0.0000 -0.0080"], "supercell_matrix": [[-2, 1, -1], [1, -2, -1], [-1, -2, 1]], "nearest_image_Å": 12.5, "means_over_directions_in_r²SCAN": {"optical_permittivity": 4.88, "static_permittivity": 23.6, "mean_longitudinal_optical_phonon_meV": 83}, "masses_of_one_band_and_valley_in_HSE06": {"electron": {"density_of_states": 1.8, "harmonic_mean": 1.8}, "hole": {"density_of_states": 2.5, "harmonic_mean": 1.7}}}, "notes_on_the_results": {"notes_with_values_in_HSE06_unless_they_name_another_method": ["In Al_Zr–C_O(+2), C has left its site.", "This Al_Zr–C_O(+1) lies 0.29 eV above the lowest that was found at that charge, which lies on site 4 of O's 4 kinds (2 Hf and 2 Zr at a mean 2.19 Å in the crystal). The level between the two charges' lowest states, which needs a change of site, is at 3.43 eV from the valence band's edge.", "In Al_Zr–C_O(+1), C has left its site.", "Al_Zr–C_O(+1) is never the lowest charge (a negative U), by at least 0.03 eV: +2 and 0 are equal at 3.39 eV from the valence band's edge, though their lowest states and its own aren't all on one kind of site."]}, "run_times": ["HSE06 relaxation and search for lower electronic states in our DFT code, 4 runs (144 atoms): 30 to 36 s each on one H100.", "HSE06 in our DFT code: both charges' relaxations, the points of both curves, and the searches for lower electronic states (144 atoms): 286 s on one H100.", "HSE06 relaxation of the perfect supercell, and band edges in the primitive cell, in our DFT code (144 atoms): 24 s on one H200.", "HSE06 electron–phonon couplings with the band edges in our DFT code (144 atoms): 163 s on one H100.", "DD-r²SCAN in our DFT code: both charges' relaxations, the points of both curves, and the searches for lower electronic states (144 atoms): 314 s on one H100.", "DD-r²SCAN relaxation of the perfect supercell, and band edges in the primitive cell, in our DFT code (144 atoms): 24 s on one H200.", "HISS in our DFT code: both charges' relaxations, the points of both curves, and the searches for lower electronic states (144 atoms): 321 s on one H100.", "HISS relaxation of the perfect supercell, and band edges in the primitive cell, in our DFT code (144 atoms): 34 s on one H200.", "r²SCAN in our DFT code: both charges' relaxations, the points of both curves, and the searches for lower electronic states (144 atoms): 1,460 s on 32 vCPUs (AMD EPYC 9755).", "r²SCAN relaxation of the perfect supercell, and band edges in the primitive cell, in our DFT code (144 atoms): 17 s on 32 vCPUs (AMD EPYC)."]}